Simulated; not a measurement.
{"formula": "La6Bi3AsTe2", "space_group": "C2/m", "property": "electric field gradients and quadrupole couplings", "method": {"name": "r²SCAN+rVV10", "program": "dft", "known_error": "In our tests on 74 crystals, 83 quadrupole couplings of various elements lay typically 10% from the measured ones, and within 25% four times in five, though small ones can be far off."}, "notes": ["The gradients are for atoms at rest. Vzz is the tensor's principal value of largest size. A coupling is the size of eQVzz/h, for the isotope's tabulated quadrupole moment Q (Stone, IAEA, INDC(NDS)-0833, 2021, and for Bi arXiv:2503.19488). A site's number counts its element's sites in the structure's order. The gradients are calculated with harder PAW data than usual, which can change the gradients at elements other than Bi by about a tenth.", "Spin–orbit coupling is left out, which can move the gradients at and beside Bi and Te. In our tests it moved some heavy elements' by next to nothing, and Bi's in Bi₂Se₃ by over half."], "caution": "Some of these results are doubtful; see the notes after them.", "values": {"sites": {"La1": {"Vzz_1e21_V_per_m2": -2.5, "asymmetry": 0.27, "isotope": "139La", "quadrupole_coupling_size_MHz": 12.5, "highest_NQR_line_MHz": 2.65}, "La2": {"Vzz_1e21_V_per_m2": 0.41, "asymmetry": 0.27, "isotope": "139La", "quadrupole_coupling_size_MHz": 2.05, "highest_NQR_line_MHz": 0.436}, "La3": {"Vzz_1e21_V_per_m2": 2.25, "asymmetry": 0.16, "isotope": "139La", "quadrupole_coupling_size_MHz": 11.2, "highest_NQR_line_MHz": 2.4}, "Bi1": {"Vzz_1e21_V_per_m2": -10.5, "asymmetry": 0.11, "Vzz_axis": "towards a neighbouring La", "isotope": "209Bi", "quadrupole_coupling_size_MHz": 107, "highest_NQR_line_MHz": 17.9}, "Bi2": {"Vzz_1e21_V_per_m2": 5.06, "asymmetry": 0.73, "Vzz_axis": "along a (towards a neighbouring La)", "isotope": "209Bi", "quadrupole_coupling_size_MHz": 51.6, "highest_NQR_line_MHz": 8.22}, "As": {"Vzz_1e21_V_per_m2": -1.23, "asymmetry": 0.23, "isotope": "75As", "quadrupole_coupling_size_MHz": 9.22, "highest_NQR_line_MHz": 4.65}, "Te": {"Vzz_1e21_V_per_m2": -2.36, "asymmetry": 0.17}}}, "structure": {"cell": {"a": 19.991, "b": 4.592, "c": 9.192, "beta": 102.97}, "sites": [["La", "4i", 0.159, 0, 0.5777], ["La", "4i", 0.165, 0, 0.0857], ["La", "4i", 0.4982, 0, 0.7331], ["Bi", "2a", 0, 0, 0], ["Bi", "4i", 0.3299, 0, 0.665], ["As", "2c", 0, 0, 0.5], ["Te", "4i", 0.3338, 0, 0.166]], "relaxed_in": "r²SCAN+rVV10", "starting_structure": "a calculated one from the Alexandria database"}, "ground_state": {"method": "r²SCAN+rVV10", "program": "dft", "energy_above_hull_meV_per_atom": 25, "magnetic_order": "none"}, "notes_on_the_results": {"notes": ["By Löwdin's projections, Bi1's p orbital along the axis of Vzz holds 1.29 electrons, and the two across it 1.29 each on average; Bi2's p orbital along the axis of Vzz holds 1.28 electrons, and the two across it 1.28 each on average. These counts move charge from anions to cations, so they compare only between sites with like neighbours, and to about 0.03 electron. In our tests an imbalance of under 0.2 electron followed the gradient poorly.", "At La1, La2, La3, As and Te, a coarser mesh of k-points may change the gradient by up to a quarter, or by 0.04 × 10²¹ V/m² where it is small."]}, "run_times": {"this_property": ["r²SCAN+rVV10 single point with electric field gradients, 2 runs (12 atoms, 800 eV cutoff): 60 s (240 k-points) and 1.9 min (576 k-points) on 16 vCPUs (AMD EPYC).", "r²SCAN+rVV10 single point (12 atoms, 240 k-points): 35 s on 16 vCPUs (AMD EPYC).", "Together these used 56 vCPU-minutes."]}}